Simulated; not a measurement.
{"fragment": "SiH3", "formula": "SiH3", "covered_by": "iPr-amd*, 2 in the cell, or 1.3 a nm²", "abbreviations": {"iPr-amd": "N,N'-diisopropylacetamidinate, C8H17N2"}, "face": "CoSi₂(111)", "about": "Part of a network of reactions for the thermal atomic layer deposition of CoSi2 on itself. The slab was cut from the crystal at rev-vdW-DF2's lattice (a = 5.349 Å), and is 10.7 Å thick, with its lowest 50% of atoms held and Si outermost. In rev-vdW-DF2 it had the lowest surface energy of 18 endings of 9 low-index faces that aren't polar, each in its smallest cell, at chemical potentials midway between those of the film's equilibria with its two neighbouring solids. In rev-vdW-DF2's tests of this slab with Cl, CO and an adatom, a finer k-mesh than the energies' moved an energy of adsorption by up to 0.02 eV (1.6%), a wider cell (where the site was the same) by 0.01 eV (1.2%), and more held layers by 0.09 eV (7.5%), where the percentages are of those energies' mean size.", "method": "Plane-wave PAW DFT in our DFT code. rev-vdW-DF2 made the structures and vibrations, from starts that learned potentials proposed, and r²SCAN+rVV10, optB88-vdW and RPBE are single points on those structures. optB88-vdW is close kin to rev-vdW-DF2, so their agreement shows little. RPBE has no dispersion, so it binds large fragments too weakly, to the slab and to each other. A star marks what is adsorbed. Energies are electronic, with no zero-point energy unless they say so. PET-MAD ran with D3 dispersion. The slab is Co48Si96, with its lowest 72 atoms held, in a cell of 1.49 nm² by 27.5 Å, with a dipole correction. Its k-mesh is 2×2 shifted for structures and 3×3 shifted for energies, which are extrapolated from a Gaussian smearing of 0.2 eV. Each energy had a search for lower electronic states. rev-vdW-DF2's also tested for a magnet, and the other methods have spin only where it found one. In a bond or a structure the slab's atoms are marked (s) and the layer's (l), and z is from the slab's highest atom under the layer alone. Atoms count as bonded within 1.22 times the sum of their covalent radii plus 0.1 Å, and hollows of different stacking aren't told apart. Wavenumbers are with the slab held still, so by the reduced mass the stretch of a bond to one of its atoms is too low, by up to about half where that atom is much the lighter. The layer is held still too, so the stretch of a heavy atom's bond to one of its light atoms can be several times too low. The layer's copies are spectators, and whatever the equation names is added to them. Every structure has that same count, which stay whole on the slab but are arranged anew, and its energy is taken against the layer alone, as its own search arranged it, which needn't be the lowest way. What is added can squeeze the spectators into the rest of a small cell, which can cost more than on a wide face at this coverage. Only a metal atom that is added, bare or in a complex, may bond to spectators, and not if one of its ligands is their like. Any other bond to one counts as another species, and so as another step. Whether such a layer would form, or last at a process's temperature, isn't tested here.", "the_layer_alone_in_rev-vdW-DF2": {"copies_by_their_bonds": {"N to 1 Co; N to 1 Si": 2}}, "known_errors": ["Against 9 binding energies of H, O and small molecules on Ru, Rh and Ir, derived from measurements, the mean absolute error was 0.33 eV (29% of the mean size) in rev-vdW-DF2, 0.49 (43%) in r²SCAN+rVV10, 0.33 (29%) in optB88-vdW and 0.29 (25%) in RPBE. In rev-vdW-DF2, all of them were too strong. RPBE's error is mostly that of NH₃ and two alkanes, which it binds too weakly or not at all. In rev-vdW-DF2, 7 differences between them of over 0.2 eV (0.61 on average) were 25% off, and 100% had the right sign. So rev-vdW-DF2 missed our pass mark (0.2 eV and 25%, with differences under 50% off and 85% right in sign). Trends between faces are barely tested. No measured case had a halogen, a precursor or a large ligand, or was on Mo or a compound.", "That check is of clean faces. Among spectators only two values were checked, water's binding among O on Ru and CO's barrier to burning among O on Rh (with 0.44 of a layer, against the measured 0.5), and the mean absolute error was 0.18 eV (20% of the mean size) in rev-vdW-DF2, 0.33 (37%) in r²SCAN+rVV10, 0.18 (21%) in optB88-vdW and 0.27 (30%) in RPBE. These are too few for a pass.", "A lower arrangement may exist. A fragment that is no step's reactant has seldom had such a start.", "Of 161 random states and tops on covered faces, a search twice as long from another seed found one lower by over 0.1 eV for 29 (18%), by 1.12 eV at most, and only a higher one for 25. It found one for 1 of the 2 that had none.", "In 14 random cases with no spin in the narrower cells, VASP's r²SCAN+rVV10 gave the saddles' heights over their two ends within 0.008 eV of this program's on average (1.0% of their mean size), and 0.04 eV at worst."], "search": "The learned potential PET-MAD relaxed 68 starts, and then 32 changes to the lowest. Another learned potential relaxed the lowest again. DFT relaxed 4 of the proposed structures.", "reaction": "SiH4(g) → SiH3* + 0.5 H2(g)", "its_energy_eV": {"covered": {"rev-vdW-DF2": -0.72, "r²SCAN+rVV10": -0.94, "optB88-vdW": -0.63, "RPBE": -0.06, "range": "0.88 eV, 150% of their mean size (0.31 eV without RPBE)", "signs": "agree"}, "clean": {"rev-vdW-DF2": -0.88, "r²SCAN+rVV10": -1.02, "optB88-vdW": -0.81, "RPBE": -0.46}}, "rise_from_the_clean_face_eV": {"rev-vdW-DF2": 0.16, "r²SCAN+rVV10": 0.08, "optB88-vdW": 0.18, "RPBE": 0.4, "range": "0.32 eV, 156% of their mean size (0.10 eV without RPBE)", "signs": "agree"}, "in_rev-vdW-DF2": {"bonded": "Si to 1 Co and 1 Si; H to 1 Si", "bonded_on_the_clean_face": "Si to 1 Co and 3 Si", "bonds_to_the_slab_Å": {"Si1–Co(s)": [2.24], "Si1–Si(s)": [2.48], "H4–Si(s)": [1.78]}, "own_bonds_Å": {"Si1–H2": 1.5, "Si1–H3": 1.5, "Si1–H4": 1.64}, "bader_charge_e": -0.2, "bader_charges_e": {"Si1": 1.76, "H2": -0.64, "H3": -0.64, "H4": -0.68}, "work_function_eV": {"the_layer_alone": 3.42, "with_it": 3.41}, "wavenumbers_cm-1": "82 202 275 284 486 497 773 907 1073 1489 2070 2083", "to_the_nearest_spectators_Å": ["H2–H(l) 2.35", "Si1–H(l) 2.85"], "structure_Å": "Si1 0.00 0.00 1.61; H2 0.98 -0.69 2.51; H3 -1.11 0.48 2.51; H4 0.81 1.43 1.65; Co(s) -0.22 -0.41 -0.58; Si(s) 0.90 1.54 -0.12; H(l) 2.95 -1.96 2.77; H(l) -1.44 -2.46 1.71"}, "notes": ["Some of the clean face's values are from a cell of another width."], "run_times": ["a search for a fragment's layers with the learned potential PET-MAD (279 atoms): 5,493 s on 16 vCPUs (AMD EPYC).", "anneals by molecular dynamics, and relaxations with a learned potential, and not DFT (198 atoms): 154 s on one shared H100.", "relaxations with a learned potential, and not DFT, 2 runs (198 to 202 atoms): 2 s each on one shared H100.", "rev-vdW-DF2 relaxation of a slab in our DFT code, 8 runs (198 to 202 atoms): 205 to 551 s each on 16 vCPUs (AMD EPYC, Intel Xeon).", "rev-vdW-DF2 single point on a slab in our DFT code, with a search for lower electronic states, 3 runs (198 atoms): 65 to 1,422 s each on 16 vCPUs (AMD EPYC, Intel Xeon).", "a search for a fragment's poses with the learned potential PET-MAD (148 atoms): 217 s on 16 vCPUs (AMD EPYC).", "a search for a fragment's poses among spectators with the learned potential PET-MAD (202 atoms): 1,456 s on 16 vCPUs (Intel Xeon).", "r²SCAN+rVV10 single point on a slab in our DFT code, with a search for lower electronic states (198 atoms): 283 s on 16 vCPUs (AMD EPYC).", "optB88-vdW single point on a slab in our DFT code, with a search for lower electronic states (198 atoms): 123 s on 16 vCPUs (AMD EPYC).", "RPBE single point on a slab in our DFT code, with a search for lower electronic states (198 atoms): 67 s on 16 vCPUs (AMD EPYC).", "rev-vdW-DF2 single point on a slab in our DFT code, with a search for lower electronic states (202 atoms): 653 s on 32 vCPUs (Intel Xeon).", "rev-vdW-DF2 force constants of an adsorbate by finite differences in our DFT code (202 atoms): 818 s on 16 vCPUs (AMD EPYC).", "r²SCAN+rVV10 single point on a slab in our DFT code, with a search for lower electronic states (202 atoms): 361 s on 32 vCPUs (Intel Xeon).", "optB88-vdW single point on a slab in our DFT code, with a search for lower electronic states (202 atoms): 62 s on 32 vCPUs (AMD EPYC).", "RPBE single point on a slab in our DFT code, with a search for lower electronic states (202 atoms): 86 s on 32 vCPUs (Intel Xeon)."]}